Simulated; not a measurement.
{"material": "amorphous Ta₆₄Y₃₁Ti₅ oxide", "family": "amorphous high-κ oxides", "design": {"base": "Ta", "second": "Y", "second_percent": 31, "third": "Ti", "third_percent": 5, "fourth": null, "fourth_percent": 0, "nitrogen": 0}, "nominal_atomic_percent": {"O": 68.4, "Ta": 20.22, "Ti": 1.58, "Y": 9.79}, "method": "One cell of this glass, which learned potentials quenched from the melt and DFT then relaxed. One cell's values scatter about the glass's. Springs kept the hot anions from pairing. So fast a quench leaves more disorder than a real glass has, and the composition may really crystallise or unmix. VASP then calculated the cells in r²SCAN+rVV10 at one k-point, without spin. A learned potential proposes how the ions follow a strain or a field, and directions in which it slides are pinned. That can leave one cell's modulus a fifth too high. The moduli are Voigt's averages, an upper bound. Neighbours are counted within 1.32 times the cation's usual distance to its three nearest anions, and their means are over the cations. The mean bond length averages each kind of bond's median. The formation energy is from the elements' crystals and molecules, with no correction. The electrons' responses are plain r²SCAN's. The spectrum is of independent electrons on a finer mesh, with the empty bands raised by HSE06's shift. Tauc's line is fitted where α is 30,000 to 200,000 per cm, and no gap is given where it ends well below the cells' lowest transitions. The index is at 633 nm, from ε∞ in a finite field, with that spectrum's dispersion.", "check_against_measurements": {"summary": "Against measurements on dense films and bulk glasses of oxides and oxynitrides, this method's mean error, and its root-mean-square error in a change, were: density 1% low and 5% (45 cases); Young's modulus 18% low and 21% (29 cases); index 1% high and 3% (34 cases); dielectric constant κ 3% low and 37% (76 cases); Tauc gap 13% low and 23% (31 cases, and 1 with no value). Over amorphous materials of all sorts, they were 1% high and 2% for 50 bond lengths, and 1% high and 13% for 53 coordination numbers. No formation energy or thermal conductivity was compared.", "properties": {"density": {"bar": "met", "least_change_taken_as_resolved": "12%"}, "Young's modulus": {"bar": "missed, with an error in a change of 21% (23% among films), against a bar of 11% and 64% for predicting no change", "least_change_taken_as_resolved": "26%"}, "refractive index": {"bar": "missed, with an error in a change of 4.1% among films, against a bar of 3.5% and 19% for predicting no change", "least_change_taken_as_resolved": "7%"}, "dielectric constant κ": {"bar": "missed, with an error in a change of 37% (45% among films), against a bar of 15% and 90% for predicting no change", "least_change_taken_as_resolved": "57%"}, "Tauc gap": {"bar": "missed, with an error in a change of 23%, against a bar of 9% and 39% for predicting no change", "least_change_taken_as_resolved": "26%"}, "mean bond length": {"bar": "missed, with an error in a change of 2.7% among films, against a bar of 2% and 22% for predicting no change", "least_change_taken_as_resolved": "4%"}, "mean coordination number": {"bar": "missed, with an error in a change of 13% (15% among films), against a bar of 10% and 69% for predicting no change", "least_change_taken_as_resolved": "17%"}}}, "atoms_in_the_cell": {"O": 69, "Ta": 20, "Ti": 2, "Y": 10}, "density_g_per_cm3": 6.343, "youngs_modulus_gpa": 77.487, "mean_coordination": 5.781, "mean_bond_length_angstrom": 2.076, "formation_energy_ev_per_atom": -3.297, "static_dielectric_constant": 15.893, "refractive_index": 1.99, "tauc_gap_ev": 4.953, "bulk_modulus_gpa": 73.557, "shear_modulus_gpa": 29.253, "electronic_dielectric_constant": 3.819, "hse06_gap_between_levels_at_gamma_ev": 5.031, "failures": [], "structure_from_the_learned_potential": {"cubic_cell_side_angstrom": 11.461, "positions_angstrom": {"O": [[3.816, 7.611, 5.275], [11.391, 8.906, 0.914], [0.053, 3.684, 1.003], [10.881, 6.548, 10.573], [4.255, 0.506, 10.38], [1.565, 10.505, 8.63], [7.504, 10.856, 0.0], [3.926, 7.647, 2.387], [0.019, 4.401, 7.388], [6.409, 7.633, 0.944], [4.441, 6.691, 11.221], [0.738, 1.474, 8.05], [1.619, 3.862, 3.442], [4.127, 10.096, 4.167], [5.474, 2.78, 10.977], [5.103, 9.186, 10.141], [0.701, 1.279, 3.109], [5.854, 7.039, 8.488], [10.52, 10.363, 3.851], [9.731, 8.092, 7.166], [9.23, 5.874, 8.462], [0.462, 9.496, 6.0], [6.238, 4.726, 1.168], [8.79, 9.111, 1.871], [7.859, 11.156, 8.582], [9.955, 0.022, 10.55], [2.343, 11.369, 5.963], [10.047, 6.545, 1.949], [9.71, 8.048, 4.355], [3.256, 1.034, 3.346], [0.761, 7.825, 3.12], [6.956, 5.736, 10.347], [3.524, 8.627, 8.076], [0.689, 6.852, 8.195], [6.278, 6.679, 5.871], [1.231, 5.877, 1.07], [6.618, 1.056, 6.859], [2.426, 9.425, 10.871], [4.423, 11.237, 8.127], [3.694, 11.298, 1.235], [5.581, 9.217, 6.317], [4.401, 3.127, 8.423], [4.41, 4.466, 4.702], [2.685, 2.447, 0.948], [10.643, 2.986, 9.896], [5.988, 0.6, 4.158], [7.998, 2.401, 0.698], [7.29, 3.831, 3.992], [9.09, 4.624, 0.122], [3.5, 5.788, 7.287], [2.209, 3.841, 6.314], [1.302, 6.637, 5.502], [1.825, 10.009, 2.632], [9.615, 1.438, 2.478], [9.273, 2.077, 7.448], [5.642, 1.362, 1.766], [7.342, 3.317, 9.378], [8.814, 1.194, 4.905], [4.057, 2.064, 5.921], [6.105, 4.202, 6.595], [7.693, 8.551, 10.459], [10.263, 10.994, 7.045], [3.629, 4.914, 1.763], [8.261, 10.2, 5.804], [0.741, 0.454, 0.538], [6.053, 6.359, 3.27], [0.085, 1.262, 5.556], [10.142, 9.029, 9.591], [6.11, 9.921, 2.395]], "Ta": [[8.592, 10.283, 10.017], [1.905, 4.13, 1.714], [1.58, 5.63, 6.921], [10.682, 5.445, 0.581], [1.957, 0.255, 2.015], [10.508, 0.741, 3.994], [10.491, 8.306, 2.534], [10.883, 2.789, 8.121], [6.042, 7.448, 10.393], [10.418, 7.215, 8.784], [9.932, 9.263, 5.768], [8.374, 0.5, 6.691], [3.613, 10.037, 9.381], [0.825, 11.231, 7.028], [4.749, 7.675, 6.928], [5.012, 6.206, 1.576], [4.345, 1.599, 0.432], [6.122, 5.06, 4.741], [4.152, 3.746, 6.712], [7.238, 3.86, 11.242]], "Ti": [[4.859, 11.356, 2.967], [7.235, 9.341, 1.082]], "Y": [[7.211, 5.206, 8.218], [4.738, 11.384, 5.992], [5.558, 8.4, 4.057], [10.226, 1.887, 0.353], [2.083, 8.058, 1.208], [0.372, 10.231, 10.615], [2.071, 8.751, 4.614], [7.45, 1.942, 2.996], [2.063, 2.124, 4.843], [5.755, 1.552, 8.955]]}}, "structure_relaxed_by_dft": {"cubic_cell_side_angstrom": 11.433, "positions_angstrom": {"O": [[3.819, 7.59, 5.255], [11.359, 8.906, 0.918], [0.027, 3.673, 1.042], [10.857, 6.554, 10.564], [4.201, 0.499, 10.337], [1.58, 10.488, 8.603], [7.465, 10.828, 11.424], [3.909, 7.633, 2.393], [0.026, 4.398, 7.363], [6.394, 7.603, 0.94], [4.424, 6.674, 11.194], [0.713, 1.464, 8.043], [1.601, 3.853, 3.462], [4.121, 10.072, 4.151], [5.466, 2.758, 10.946], [5.094, 9.166, 10.124], [0.714, 1.264, 3.114], [5.856, 7.028, 8.458], [10.499, 10.316, 3.815], [9.667, 8.06, 7.167], [9.239, 5.818, 8.457], [0.453, 9.463, 5.987], [6.203, 4.698, 1.171], [8.769, 9.115, 1.87], [7.828, 11.123, 8.535], [9.918, 0.032, 10.511], [2.339, 11.337, 5.934], [10.006, 6.542, 1.963], [9.667, 8.007, 4.35], [3.262, 1.026, 3.337], [0.767, 7.798, 3.112], [6.917, 5.702, 10.315], [3.52, 8.603, 8.058], [0.707, 6.858, 8.183], [6.281, 6.667, 5.853], [1.21, 5.862, 1.066], [6.591, 1.079, 6.831], [2.421, 9.408, 10.851], [4.433, 11.207, 8.097], [3.698, 11.258, 1.225], [5.578, 9.208, 6.298], [4.384, 3.145, 8.414], [4.415, 4.444, 4.677], [2.665, 2.436, 0.961], [10.634, 3.016, 9.894], [5.998, 0.595, 4.141], [7.979, 2.381, 0.695], [7.318, 3.819, 3.984], [9.043, 4.622, 0.127], [3.503, 5.788, 7.26], [2.208, 3.842, 6.291], [1.297, 6.636, 5.479], [1.829, 9.98, 2.622], [9.608, 1.424, 2.459], [9.248, 2.063, 7.435], [5.622, 1.369, 1.766], [7.325, 3.294, 9.343], [8.797, 1.185, 4.882], [4.039, 2.058, 5.922], [6.1, 4.186, 6.579], [7.681, 8.517, 10.433], [10.223, 10.955, 7.026], [3.604, 4.91, 1.773], [8.227, 10.173, 5.769], [0.738, 0.46, 0.53], [6.045, 6.34, 3.265], [0.084, 1.249, 5.551], [10.12, 9.011, 9.569], [6.096, 9.889, 2.389]], "Ta": [[8.567, 10.254, 9.977], [1.883, 4.115, 1.728], [1.578, 5.63, 6.898], [10.643, 5.439, 0.598], [1.955, 0.254, 2.003], [10.479, 0.726, 3.98], [10.471, 8.308, 2.547], [10.848, 2.798, 8.113], [6.013, 7.435, 10.364], [10.4, 7.189, 8.778], [9.898, 9.222, 5.768], [8.339, 0.494, 6.67], [3.598, 10.029, 9.356], [0.813, 11.201, 6.998], [4.755, 7.659, 6.911], [4.994, 6.191, 1.586], [4.321, 1.59, 0.428], [6.135, 5.037, 4.729], [4.146, 3.754, 6.694], [7.213, 3.85, 11.211]], "Ti": [[4.859, 11.325, 2.949], [7.217, 9.317, 1.075]], "Y": [[7.213, 5.187, 8.195], [4.729, 11.363, 5.96], [5.563, 8.38, 4.058], [10.195, 1.888, 0.345], [2.077, 8.027, 1.201], [0.371, 10.21, 10.584], [2.089, 8.737, 4.594], [7.446, 1.937, 2.975], [2.063, 2.12, 4.836], [5.732, 1.555, 8.924]]}}, "run_times": ["melt and quench on the learned potential PET-MAD-S 1.6, 6 runs (98 to 102 atoms): 4,743 to 9,169 s each on 4 vCPUs (AMD EPYC, Intel Xeon).", "r²SCAN+rVV10 relaxation in VASP, 6 runs (98 to 102 atoms): 341 to 1,419 s each on 16 vCPUs (AMD EPYC, Intel Xeon).", "r²SCAN response to a field in VASP, 4 runs (98 to 102 atoms): 1,081 to 5,008 s each on 16 vCPUs (AMD EPYC, Intel Xeon).", "r²SCAN response to a field in VASP (again, by damped steps, as the Born charges had missed their sum rule), 2 runs (101 to 102 atoms): 3,210 to 3,548 s each on 16 vCPUs (AMD EPYC, Intel Xeon).", "r²SCAN+rVV10 force constants in VASP, 4 runs (98 to 102 atoms): 648 to 1,280 s each on 16 vCPUs (AMD EPYC, Intel Xeon).", "r²SCAN+rVV10 elastic constants in VASP, 6 runs (98 to 102 atoms): 966 to 1,428 s each on 16 vCPUs (AMD EPYC, Intel Xeon).", "HSE06 levels in VASP, 4 runs (98 to 102 atoms): 157 to 485 s each on 16 vCPUs (AMD EPYC, Intel Xeon).", "r²SCAN optical spectrum in VASP, 4 runs (98 to 102 atoms): 543 to 829 s each on 16 vCPUs (Intel Xeon)."]}